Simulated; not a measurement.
{"formula": "V2Co2Au", "space_group": "P4/mbm", "property": "magnetic ground state among collinear orders", "method": {"name": "r²SCAN", "program": "dft", "known_error": "On metals of V to Ni other than oxides and halides in our tests, it told rightly whether a magnet has a net moment or is an antiferromagnet in 82 of 96, made strong magnets' net moments 14% too large on average, and gave moments to 13 of 22 that have no magnetic order. Its competing phases and elements may have used any of our builds. Put on one zero, their energies agreed within 0.13 meV per atom in nine of ten, but about one magnetic run in fifty ended in another state."}, "notes": ["The moments are spins alone, and a site's is that within a sphere whose radius is about 0.4 of its atom's shortest bond.", "The values with spin–orbit coupling rest on a further run, with no atom moved and the spins started along c. All the others leave it out.", "r²SCAN puts the magnetic metals Cr, Fe and Co too low in energy beside many of their compounds, so one that has been made can seem unstable, most of all where that element is among its competing phases.", "Plain r²SCAN's moments in the antiferromagnetic metals that we tested were about right where the measured ones are large, but 1 to 2 μB too high where those are about 2 μB or less. Plain r²SCAN also gives moments, small or large, to many metals that have no magnetic order."], "caution": "Some of these results are doubtful; see the notes after them.", "structure": {"cell": {"a": 6.809, "c": 2.755}, "sites": [["V", "4g", 0.1635, 0.6635, 0], ["Co", "4h", 0.3697, 0.8697, 0.5], ["Au", "2b", 0, 0, 0.5]], "relaxed_in": "r²SCAN", "starting_structure": "a calculated one from the Alexandria database"}, "values": {"magnetic_order": "antiferromagnetic", "kind_of_order_is_decided_in_this_method": true, "net_moment_μB_per_formula_unit": 0.0, "site_moments_μB": {"V": [0.16, -0.16], "Co": [0.93, -0.93]}, "with_spin_orbit": {"sizes_of_spin_moments_μB": {"V": 0.15, "Co": 0.92}}, "without_it_on_the_same_k_points": {"sizes_of_spin_moments_μB": {"V": 0.16, "Co": 0.92}}, "list_of_orders": [{"order": "spins opposed in none of the Co–Co pairs at 2.47 Å and all at 3.79 Å (0.1 μB on V)", "energy_meV_per_magnetic_atom": -19.8}, {"order": "spins opposed in all of the Co–V pairs at 2.42 Å, half at 2.44 Å, all of the Co–Co pairs at 2.47 Å and half at 3.79 Å (0.4 μB on V)", "energy_meV_per_magnetic_atom": -14.6}, {"order": "spins opposed in all of the Co–V pairs at 2.42 Å, half at 2.44 Å, half of the Co–Co pairs at 2.47 Å and half at 3.79 Å (0.3 to 0.7 μB on V)", "energy_meV_per_magnetic_atom": -12.6}, {"order": "Co opposed to V (spins opposed in all of the Co–V pairs at 2.42 Å, all at 2.44 Å, none of the Co–Co pairs at 2.47 Å and none at 3.79 Å) (0.6 μB on V and 0.7 μB on Co)", "energy_meV_per_magnetic_atom": 0}]}, "ground_state": {"method": "r²SCAN", "program": "dft", "energy_above_hull_meV_per_atom": 119}, "notes_on_the_results": {"notes": ["By their coarse meshes of k-points, the list's energies can be several meV off.", "Spins are parallel out to 3.73 Å, and opposed in all of the Co–Co pairs at 3.77 Å and in all at 4.67 Å. The spins form (100) layers 1.8 Å apart, two up and two down.", "This is the lowest state found from 47 collinear starts. The list's distances and energies, per Co, are from rougher runs with fewer k-points, on the structure relaxed from parallel spins. The order that ends lowest has all of Co–V at 2.42 Å, none at 2.44 Å, none of Co–Co at 2.47 Å and all at 3.79 Å opposed. With the two compared states relaxed and with the full k-points, this state lies 22 meV per Co below the state that parallel spins led to. Some spins of a parallel start turned over by themselves, so there is no relaxed parallel state to compare with. The list leaves out further states, from −12.6 up."]}}